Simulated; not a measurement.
{"subject": "Segregation of Ni in place of Al to the Σ5 (310)[001] symmetric tilt boundary of Al3Sc (L12)", "series": ["Guests in place of Al at the Σ5 (310)[001] symmetric tilt boundary of Al3Sc (L12), in which the guest changes", "Ni in place of Al at the grain boundaries of Al3Sc (L12), in which the boundary changes"], "method": "Plane-wave PAW r²SCAN, at a cutoff of 480 eV, with no spin–orbit coupling, zero-point energy or entropy. The periodic cell has 176 sites and one guest for every 1.06 nm² of the boundary, 8.2 Å from its images. Its size is fixed, and its second boundary, whose atoms are held, is 14.6 Å away. The learned potential PET-MAD proposed forms at the boundary from 97 starts. r²SCAN relaxed 7 of those forms, mostly the likeliest to be lowest. The perfect crystal, in a cell of 108 sites, was searched likewise. Throughout, the perfect crystal included, the guest replaces one Al atom. It may prefer another sort of site, which isn't compared here. A guest beside a vacancy wasn't tried, and a large one may lie lower there. Relaxations ran to 0.015 eV/Å, looser than the program's default, on 4 k-points with a Gaussian smearing of 0.25 eV. Each energy is a single point on 19 k-points, at a smearing of 0.15 eV, with a search for lower electronic states, extrapolated to no smearing. In those the program solves a few k-points and interpolates to the rest, which isn't its default, and the search's trials take a coarser mesh. The other cells' meshes are about as dense. The other methods are such single points on r²SCAN's lowest structures, scaled to their own volume of Al3Sc: PBEsol (360 eV, lengths × 0.9961) and RPBE (360 eV, lengths × 1.0128). Neighbours are an element's atoms up to 1.25 times as far as its nearest. A Bader charge is left out where the program warned that the basins are ill-defined. A segregation energy is a form's energy less that of the guest's lowest form in the perfect crystal, so a negative one means that the boundary binds it. Whether the guest would dissolve or precipitate isn't tested.", "known_errors": "In our tests on 6 cases in conducting compounds, twice the area moved the lowest segregation energy by 0.03 eV on average (3% of the mean size, and at most 0.05 eV), and the change in the work of separation by 0.02 eV on average (2% of the mean size, and at most 0.03 eV). Harder searches on other potentials found a form over 0.05 eV lower, in the bulk or at the boundary, in 1 of 20 random cases, and on the faces in 1 of 20. The wider cells were of NiAl, RuAl and TiN, the searches were in those, ZrN and TaN, and neither had a silicide or an antisite.", "lab_check": "Too few measurements could be compared to pass or fail our segregation energies in conducting compounds. Against the only one, a loosely measured free energy in NiAl, r²SCAN bound the guest too strongly, by 438% of the measured size.", "clean_boundary": {"method": "r²SCAN", "crystal": "L12", "sigma": 5, "disorientation_deg": 36.87, "energy_J_m2": 0.948, "excess_volume_A": 0.36, "work_of_separation_J_m2": 2.34, "roomiest_hole_radius_A": 2.33, "roomiest_hole_radius_in_the_bulk_A": 2.04, "repeat_in_coincidence_cells": 1, "found_by": "A search of 14,203 trials on interatomic potentials, ranked by the learned PET-MAD, varied the grains' slide, the boundary's number of atoms and its repeat, at the crystal's composition. r²SCAN relaxed the lowest candidates, and this is the lowest of those that ended soundly, or the simplest that ties with it."}, "in_the_perfect_crystal": [{"form": "in place of Al", "r²SCAN": {"site_without_the_guest": {"neighbours": "4 Sc at a mean 2.89 Å and 8 Al at a mean 2.89 Å", "Voronoi_volume_A3": 17.1}, "guest_to_neighbours_A": {"Al": [2.77, 2.77, 2.77, 2.77, 2.77, 2.77, 2.77, 2.77], "Sc": [2.92, 2.92, 2.92, 2.92]}, "guest_Voronoi_volume_A3": 15.8, "largest_move_of_the_host_A": 0.12, "guest_Bader_charge_e": -1.16}}], "at_the_boundary": [{"form": "in place of Al, 0.9 Å from the plane", "such_places_per_nm2": 1.89, "r²SCAN": {"site_without_the_guest": {"neighbours": "8 Al at a mean 2.74 Å and 2 Sc at a mean 3.01 Å", "Voronoi_volume_A3": 16.8}, "guest_to_neighbours_A": {"Al": [2.42, 2.55, 2.55, 2.61, 2.64, 2.64, 2.67, 2.7], "Sc": [3.18, 3.19, 3.7, 3.83]}, "guest_Voronoi_volume_A3": 15.0, "largest_move_of_the_host_A": 0.19, "segregation_energy_eV": -1.19}}, {"form": "in place of Al, 0.4 Å from the plane", "such_places_per_nm2": 1.89, "r²SCAN": {"site_without_the_guest": {"neighbours": "6 Al at a mean 2.77 Å and 4 Sc at a mean 2.91 Å", "Voronoi_volume_A3": 16.7}, "guest_to_neighbours_A": {"Al": [2.42, 2.42, 2.42, 2.51, 2.72], "Sc": [2.88, 2.88, 2.94, 2.94, 3.54]}, "guest_Voronoi_volume_A3": 14.9, "largest_move_of_the_host_A": 0.22, "segregation_energy_eV": -0.71}}, {"form": "in place of Al, 2.5 Å from the plane", "such_places_per_nm2": 1.89, "r²SCAN": {"site_without_the_guest": {"neighbours": "9 Al at a mean 2.86 Å and 3 Sc at a mean 3.00 Å", "Voronoi_volume_A3": 17.0}, "guest_to_neighbours_A": {"Al": [2.47, 2.47, 2.61, 2.75, 2.76, 2.81, 2.81, 2.92, 2.94], "Sc": [3.07, 3.07, 3.09]}, "guest_Voronoi_volume_A3": 15.4, "largest_move_of_the_host_A": 0.15, "guest_Bader_charge_e": -1.79, "segregation_energy_eV": -0.66}}, {"form": "in place of Al, 0.6 Å from the plane (the tightest site)", "such_places_per_nm2": 1.89, "r²SCAN": {"site_without_the_guest": {"neighbours": "7 Al at a mean 2.74 Å and 3 Sc at a mean 2.90 Å", "Voronoi_volume_A3": 16.5}, "guest_to_neighbours_A": {"Al": [2.49, 2.54, 2.54, 2.57, 2.58, 2.61, 2.61], "Sc": [2.94, 2.98, 2.98]}, "guest_Voronoi_volume_A3": 14.5, "largest_move_of_the_host_A": 0.21, "guest_Bader_charge_e": -2.35, "segregation_energy_eV": -0.65}}, {"form": "in place of Al, 1.9 Å from the plane", "such_places_per_nm2": 1.89, "r²SCAN": {"site_without_the_guest": {"neighbours": "6 Al at a mean 2.76 Å and 4 Sc at a mean 2.91 Å", "Voronoi_volume_A3": 17.0}, "guest_to_neighbours_A": {"Al": [2.43, 2.5, 2.51, 2.52, 2.54], "Sc": [2.8, 2.8, 2.98, 2.99]}, "guest_Voronoi_volume_A3": 15.0, "largest_move_of_the_host_A": 0.25, "guest_Bader_charge_e": -2.32, "segregation_energy_eV": -0.34}}, {"form": "in place of Al, 1.8 Å from the plane", "such_places_per_nm2": 1.89, "r²SCAN": {"site_without_the_guest": {"neighbours": "6 Al at a mean 2.75 Å and 4 Sc at a mean 2.93 Å", "Voronoi_volume_A3": 17.3}, "guest_to_neighbours_A": {"Al": [2.45, 2.58, 2.6, 2.6, 2.61, 2.77], "Sc": [2.88, 2.89, 2.95, 2.96]}, "guest_Voronoi_volume_A3": 15.5, "largest_move_of_the_host_A": 0.17, "guest_Bader_charge_e": -1.92, "segregation_energy_eV": -0.33}}, {"form": "in place of Al, 0.7 Å from the plane (the roomiest site)", "such_places_per_nm2": 1.89, "r²SCAN": {"site_without_the_guest": {"neighbours": "6 Al at a mean 2.78 Å and 4 Sc at a mean 3.04 Å", "Voronoi_volume_A3": 18.7}, "guest_to_neighbours_A": {"Al": [2.39, 2.5, 2.63, 2.63, 2.64, 2.64], "Sc": [2.72, 3.01, 3.39, 3.39]}, "guest_Voronoi_volume_A3": 16.3, "largest_move_of_the_host_A": 0.26, "segregation_energy_eV": -0.18}}], "lowest_form": {"segregation_energy_eV": {"r²SCAN": -1.19, "PBEsol": -1.09, "RPBE": -0.98}, "agreement": "The methods agree on the sign. In r²SCAN, PBEsol and RPBE the boundary binds the guest. They span 0.21 eV, or 18% of the largest."}, "cohesion": {"method": "The cell is parted at the weakest cut that was found for the clean boundary (others may be as weak) by 13 Å of vacuum, with a dipole correction, and relaxed. The change in the work of separation is the guest's energy on the faces less that in its lowest form at the boundary (Rice and Wang's measure), so a positive one strengthens it and a negative one embrittles it. This is ideal brittle parting, with no plasticity, and it matters only as far as the guest gathers there. r²SCAN relaxed 3 of the potential's forms on the faces.", "lab_check": "Too few measurements could be compared to pass or fail our changes to cohesion in conducting compounds. r²SCAN had the right sign for 0 of 2 guests that mechanical tests find to strengthen NiAl's boundaries, or for 2 of 2 with the guest left where the cut finds it. No other compound was checked.", "with_the_guest_in_its_lowest_form_on_or_just_under_either_face": {"form": "in place of Al, 1.8 Å beneath the outermost plane of a face that ends in Al and Sc, though open to the vacuum", "r²SCAN": {"site_without_the_guest": {"neighbours": "6 Al at a mean 2.77 Å and 2 Sc at a mean 2.91 Å"}, "guest_off_that_site_A": 0.76, "guest_to_neighbours_A": {"Al": [2.36, 2.37, 2.43, 2.44, 2.51, 2.51], "Sc": [2.82, 2.82, 3.37]}, "largest_move_of_the_host_A": 0.41, "guest_Bader_charge_e": -3.62, "change_in_work_function_eV": -0.05, "segregation_energy_eV": -0.78}, "change_in_work_of_separation_eV_per_guest": {"r²SCAN": 0.41, "PBEsol": 0.4, "RPBE": 0.41}, "at_this_coverage": {"r²SCAN": {"J_m2": 0.06, "percent_of_the_clean_work": 2.7}}, "agreement": "The methods agree on the sign. In r²SCAN, PBEsol and RPBE it raises the work of separation of the boundary. They span 0.01 eV, or 2% of the largest."}, "with_the_guest_left_where_that_cut_finds_it": "the same form"}, "structure": {"about": "The lowest form at the boundary, relaxed in r²SCAN, in Å, from the guest outwards. The boundary is normal to z.", "cell": [[8.173, 0.0, 0.0], [4.087, 12.923, 0.0], [0.0, 0.0, 29.149]], "atoms": "Ni 0.00 0.00 0.00; Al 0.00 1.16 2.13; Al -2.01 -0.80 1.35; Al 2.01 -0.80 1.35; Al 0.00 -2.52 0.68; Al -2.00 1.71 0.12; Al 2.00 1.71 0.12; Al 0.00 2.16 -1.56; Al 0.00 -0.23 -2.70; Sc -2.05 -1.91 -1.51; Sc 2.06 -1.91 -1.51; Sc 0.00 -1.43 3.41; Sc 0.00 3.74 0.84; Al -4.09 -0.12 -0.23; Al -2.03 1.59 -3.33; Al 2.03 1.59 -3.33; Al 0.00 -4.05 -1.47; Al -2.04 0.52 4.04; Al 2.04 0.52 4.04; Al -2.04 3.10 2.74; Al 2.04 3.10 2.74; Al -2.04 -3.32 2.71; Al 2.04 -3.32 2.71; Al 4.09 1.16 2.15; Al 0.00 -2.80 -3.87; Al -4.08 -2.62 0.76; Al 4.09 2.23 -1.62; Al -4.09 -0.21 -2.87; Al -2.04 -4.58 0.11; Al 2.05 -4.58 0.11; Sc -2.03 4.26 -1.86; Sc 2.04 4.26 -1.85; Sc 2.03 -0.92 -4.72; Sc -2.03 -0.92 -4.73; Sc 0.00 2.46 4.67; Al 0.00 3.55 -3.99; Al 0.00 1.02 -5.31; Sc -4.09 -1.42 3.42; Sc 4.09 3.72 0.83; Sc 0.00 -5.25 2.10; Al -4.08 -4.05 -1.47; Al 0.00 -0.13 6.00; Al 0.00 5.06 3.38; Al -2.04 -2.06 5.35; Al 2.04 -2.06 5.35; Al 0.00 -3.99 4.70; Al -2.04 5.69 1.33; Al 2.05 5.69 1.33; Sc -2.04 -4.85 -3.29; Sc 2.05 -4.86 -3.28; Al -4.09 -2.82 -3.90; Al 0.00 6.33 -0.45; Sc 4.09 2.46 4.69; Al 4.09 3.55 -4.00; Al 0.00 6.07 -2.97; Al 0.00 -1.58 -6.60; Al 4.09 1.02 -5.34; Sc -2.04 2.93 -5.97; Sc 2.04 2.94 -5.97; Sc -4.08 -5.26 2.11; Al -2.04 1.81 6.62; Al 2.04 1.81 6.62; Al 2.04 -3.51 -5.91; Al -2.04 -3.51 -5.91; Al -2.04 4.41 5.32; Al 2.04 4.41 5.32; Al -4.09 -0.13 6.00; Al 4.09 5.06 3.37; Al -4.08 -3.99 4.70; Al -2.04 -5.93 4.03; Al 2.04 -5.93 4.03; Al -2.04 5.48 -4.64; Al 2.04 5.48 -4.64; Al 4.09 6.32 -0.45; Al 0.00 -5.41 -5.29; Al 2.04 0.37 -7.28; Al -2.04 0.37 -7.28; Sc 0.00 -2.71 7.31; Al 4.09 6.07 -2.98; Al -4.09 -1.58 -6.60; Al 0.00 3.76 7.26; Al 0.00 4.89 -6.58; Al 0.00 2.31 -7.91; Al -2.04 -0.77 7.96; Al 2.05 -0.77 7.96; Al -2.04 -4.64 6.63; Al 2.05 -4.64 6.63; Al -4.09 -5.41 -5.29; Sc 0.00 1.18 8.57; Sc 0.00 6.35 5.99; Sc -4.08 -2.71 7.31; Al 0.00 -4.15 -7.91; Sc -2.04 -2.21 -8.55; Sc 2.04 -2.21 -8.55; Al 4.09 3.76 7.26; Al 4.09 4.89 -6.59; Al 4.09 2.32 -7.92; Al 0.00 -0.27 -9.22; Sc 4.09 1.18 8.57; Sc 4.09 6.34 5.99; Sc -2.04 -6.09 -7.24; Sc 2.04 -6.09 -7.24; Al -2.04 4.25 -8.54; Al 2.04 4.25 -8.54; Al -4.09 -4.15 -7.91; Al -2.04 3.10 9.20; Al 2.05 3.10 9.20; Al -2.04 5.70 7.93; Al 2.05 5.70 7.94; Al 0.00 -1.37 9.91; Al -2.04 -3.39 9.26; Al 2.05 -3.39 9.26; Al -4.09 -0.27 -9.22; Al 0.00 -5.28 8.64; Sc -2.04 1.68 -9.87; Sc 2.04 1.68 -9.87; Al -2.04 0.55 10.55; Al 2.05 0.55 10.55; Al -4.09 -1.37 9.91; Al 0.00 -2.85 -10.51; Al -4.08 -5.28 8.64; Sc 0.00 5.04 9.81; Al 0.00 6.21 -9.19; Al 0.00 3.62 -10.50; Al -2.04 -4.78 -9.85; Al 2.04 -4.78 -9.85; Al -2.04 -0.91 -11.18; Al 2.04 -0.91 -11.17; Al 0.00 2.51 11.22; Al -4.08 -2.85 -10.51; Sc 4.09 5.04 9.81; Al 4.09 6.21 -9.19; Al 4.09 3.62 -10.50; Al 0.00 1.05 -11.81; Al -2.04 -1.97 11.59; Al 2.05 -1.97 11.59; Sc 0.00 -3.96 11.27; Al 4.09 2.51 11.22; Al -2.04 -5.99 10.66; Al 2.04 -5.99 10.66; Al 4.09 1.05 -11.81; Sc -2.04 5.58 -11.12; Sc 2.05 5.58 -11.12; Sc -4.08 -3.96 11.27; Al -2.04 4.32 11.70; Al 2.05 4.32 11.70; Sc 0.00 -0.16 12.70; Al -2.04 2.98 -12.41; Al 2.05 2.98 -12.41; Al 0.00 -5.43 -11.81; Sc -2.04 -3.50 -12.45; Sc 2.05 -3.50 -12.45; Al -2.04 1.88 12.93; Al 2.05 1.88 12.93; Al 0.00 -1.55 -13.23; Sc -4.09 -0.16 12.70; Al -4.08 -5.43 -11.81; Sc -2.04 0.41 -13.72; Sc 2.05 0.41 -13.72; Al -4.08 -1.55 -13.23; Al 0.00 4.98 -13.16; Al -2.04 -4.74 13.10; Al 2.05 -4.74 13.10; Sc 0.00 6.05 13.05; Al -2.04 -2.18 14.13; Al 2.05 -2.18 14.13; Al 0.00 2.35 -14.43; Al 4.09 4.98 -13.16; Sc 4.09 6.05 13.05; Al 0.00 -4.18 -14.47; Al -2.04 4.25 14.34; Al 2.05 4.25 14.34; Al 4.09 2.35 -14.43; Al -2.04 -6.14 -13.81; Al 2.05 -6.14 -13.81; Al -4.09 -4.18 -14.47"}, "run_times": ["relaxations with the learned potential PET-MAD, which propose the guest's sites, 3 runs (108 to 176 atoms): 79 to 255 s each on 16 vCPUs (AMD EPYC, Intel Xeon).", "r²SCAN relaxation, 7 runs (108 to 176 atoms): 88 to 1,005 s each on 8 vCPUs (AMD EPYC, Intel Xeon).", "r²SCAN single point, with a search for lower electronic states, in the DFT code (108 atoms): 342 s on 8 vCPUs (AMD EPYC).", "r²SCAN single point, with a search for lower electronic states, in the DFT code, 2 runs (108 to 176 atoms): 22 to 53 s each on one H100.", "PBEsol stresses of the perfect crystal, for its lattice, in the DFT code (4 atoms): 5 s on 16 vCPUs (AMD EPYC).", "PBEsol single point, with a search for lower electronic states, in the DFT code, 2 runs (108 atoms): 92 to 120 s each on 8 vCPUs (AMD EPYC).", "RPBE stresses of the perfect crystal, for its lattice, in the DFT code (4 atoms): 5 s on 16 vCPUs (AMD EPYC).", "RPBE single point, with a search for lower electronic states, in the DFT code, 2 runs (108 atoms): 97 to 112 s each on 8 vCPUs (AMD EPYC).", "r²SCAN relaxation, in which at least one calculation stopped for want of memory, 7 runs: 217 to 712 s each on 8 vCPUs (AMD EPYC, AMD EPYC 9755, Intel Xeon).", "r²SCAN relaxation, 10 runs (176 atoms): 283 to 1,228 s each on 16 vCPUs (AMD EPYC, Intel Xeon, Intel Xeon 6975P-C).", "r²SCAN single point, with a search for lower electronic states, in the DFT code (176 atoms): 879 s on 16 vCPUs (AMD EPYC).", "r²SCAN single point, with a search for lower electronic states, in the DFT code, 8 runs (176 atoms): 292 to 973 s each on 32 vCPUs (AMD EPYC, Intel Xeon).", "PBEsol single point, with a search for lower electronic states, in the DFT code, 2 runs (176 atoms): 283 to 390 s each on 16 vCPUs (Intel Xeon).", "RPBE single point, with a search for lower electronic states, in the DFT code, 2 runs (176 atoms): 317 to 383 s each on 16 vCPUs (Intel Xeon).", "r²SCAN single point, with a search for lower electronic states, in the DFT code, in which at least one calculation stopped for want of memory: 53 s on 16 vCPUs (AMD EPYC).", "PBEsol single point, with a search for lower electronic states, in the DFT code, 2 runs (176 atoms): 30 to 31 s each on one H100.", "RPBE single point, with a search for lower electronic states, in the DFT code, 2 runs (176 atoms): 32 s each on one H100."]}